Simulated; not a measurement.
{"formula": "Hf4RhGa", "space_group": "I422", "property": "orbital make-up of the electronic states", "method": {"name": "r²SCAN, with Löwdin's projections of the states", "program": "our DFT code", "known_error": "In our tests on 61 crystals, our DFT code and VASP agreed within 0.05 eV on a centre and 1 point on a share nine times in ten, but another choice of orbitals often changes a share by 10 to 60% of itself, and typically moves a centre by 0.1 eV, or by 0.3 for an early metal's d and 0.7 for a metal's p."}, "notes": ["Our DFT code projects the states on free atoms' orbitals, made orthogonal by Löwdin's method, and our own script averages over energy, so counts and shares are approximate.", "A shell's centre is the mean energy of the middle 80% of its filled states, over all its element's atoms, and its marks are the means around their 10% and 90% points. Its count includes its share of the bonds, so a formally empty shell has one too.", "Energies are from the Fermi level, and states are counted down to −12 eV, or −17 for Hf 5d, Ga 4s and Ga 4p. A shell may have gaps between its marks, so its centre is a mean and needn't be a level. Weight in a distant band can pull a mark far out, and the centre too.", "Densities of states are of both spins, and are converged to about 5%, except beside narrow peaks and in dips. Those at the Fermi level are averaged over about 0.1 eV, so beside a steep edge they take in its tail.", "The rest of the states lies in shells that aren't named, such as most elements' outer s, or in no orbital, as between the atoms. Most metals' empty p shells aren't projected on, so their neighbours' counts and shares take in part of that weight.", "These states are calculated without spin–orbit coupling, which would split Hf 5d."], "structure": {"cell": {"a": 6.6, "c": 5.302}, "sites": [["Hf", "8j", 0.159, 0.659, 0.25], ["Rh", "2a", 0, 0, 0], ["Ga", "2b", 0, 0, 0.5]], "relaxed_in": "r²SCAN", "starting_structure": "a calculated one from the Alexandria database"}, "values": {"filled_shells": {"Hf 5d": {"electrons_per_atom": 3.0, "centre_eV": -1.67, "lower_mark_eV": -4.4, "upper_mark_eV": -0.3}, "Rh 4d": {"electrons_per_atom": 8.3, "centre_eV": -3.24, "lower_mark_eV": -4.3, "upper_mark_eV": -1.5}, "Ga 4s": {"electrons_per_atom": 1.1, "centre_eV": -7.16, "lower_mark_eV": -8.3, "upper_mark_eV": -2.8}, "Ga 4p": {"electrons_per_atom": 2.6, "centre_eV": -2.76, "lower_mark_eV": -5.1, "upper_mark_eV": -0.7}}, "states_at_the_fermi_level_per_eV_per_atom": 0.56, "mean_states_per_eV_per_atom_in_ranges_from_the_fermi_level": {"−1.5 to 0 eV": 1.04, "−0.3 to 0 eV": 0.77, "0 to 0.3 eV": 0.63, "0 to 1.5 eV": 0.75}, "shares_at_the_fermi_level_percent": {"Hf 5d": 72, "Rh 4d": 10, "Ga 4p": 6, "Ga 4s": 1, "the rest": 12}, "states_at_the_fermi_level_per_eV_per_atom_of_its_element": {"Hf 5d": 0.6, "Rh 4d": 0.32, "Ga 4s": 0.034, "Ga 4p": 0.19}}, "ground_state": {"method": "r²SCAN", "program": "our DFT code", "energy_above_hull_meV_per_atom": 39, "magnetic_order": "none"}, "notes_on_the_results": {"notes": ["Within 1.5 eV of the Fermi level the density of states, per eV and atom and averaged over about 0.1 eV, is highest (1.60) at −0.60 eV. It stays above half of that from −1.23 to −0.18 eV. Within 1.5 eV of the Fermi level it is lowest (0.32) at +1.20 eV."]}, "run_times": {"this_property": ["Our DFT code, r²SCAN single point with density of states (6 atoms, 9×9×9 k-mesh, 16×16×16 k-mesh for the density of states): 34 s on 16 vCPUs (AMD EPYC)."]}}